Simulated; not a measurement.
{"formula": "Ca2La3Sb3O14", "space_group": "R-3m", "property": "relaxed structure and formation energy", "method": {"name": "r²SCAN", "program": "dft", "known_error": "On oxides and halides in our tests, it missed measured formation enthalpies by 0.07 eV per atom and volumes by 1% on average. Its competing phases and elements may have used one too. Put on one zero, their energies agreed within 0.13 meV per atom in nine of ten, but about one magnetic run in fifty ended in another state."}, "notes": ["A learned potential took the relaxation's first steps, and DFT finished it. No distortion of lower symmetry was looked for, except any that an order of spins or orbitals brings, so the crystal may be unstable against one.", "The values with spin–orbit coupling rest on a further run, with no atom moved. All the others leave it out.", "The hull is built from a list of measured and predicted phases of these elements, in the same method. Most of those were relaxed by a learned potential and then loosely by DFT, which in a few left the potential's cell as it was.", "A label such as Ca1 counts that element's sites, in the structure's order.", "The formation energy is relative to fcc Ca, double hcp La, rhombohedral Sb and O₂ molecules.", "Our list of phases has no other structure of this formula, so none was compared.", "The gap in r²SCAN is typically 20 to 30% too narrow, by our tests."], "values": {"formation_energy_eV_per_atom": -2.784, "energy_above_hull_meV_per_atom": 0, "cohesive_energy_eV_per_atom": 5.66, "band_gap_eV": 3.37, "gap_is_direct": true, "least_direct_gap_eV": 3.37, "density_g_per_cm3": 5.9, "volume_Å3_per_atom": 13.89, "magnetic_order": "none", "formation_energy_with_spin_orbit_eV_per_atom": -2.779, "band_gap_with_spin_orbit_eV": 3.31, "least_direct_gap_with_spin_orbit_eV": 3.31, "dimensions_of_bonding": 3, "is_polar": false, "nearest_neighbours_Å": {"Sb–O": 1.95, "Ca–O": 2.22, "La–O": 2.35}, "neighbours": {"Ca1": "8 O (2 at 2.22 and 6 at 2.65 Å, the nearest two 180° apart) [distorted CaO₈ hexagonal bipyramid]", "Ca2": "6 O at 2.30 Å [CaO₆ octahedron, angles 81 to 99°]", "La": "8 O (2 at 2.35, 4 at 2.54 and 2 at 2.82 Å)", "Sb": "6 O (2 at 1.95 and 4 at 2.03 Å) [SbO₆ octahedron, angles 83 to 97°]", "O1": "1 Ca at 2.22 Å and 3 La at 2.35 Å", "O2": "2 Sb at 2.03 Å (139° apart), 1 Ca at 2.65 Å and 1 La at 2.82 Å", "O3": "1 Sb at 1.95 Å, 1 Ca at 2.30 Å and 2 La at 2.54 Å"}, "shortest_distances_of_other_pairs_Å": {"Ca–La": 3.76, "Ca–Sb": 3.76, "La–Sb": 3.76, "La–La": 3.8, "Sb–Sb": 3.8}, "lowest_mixture_of_other_formulas": [{"formula": "Ca2Sb2O7", "space_group": "Imma", "share_of_atoms": 0.5, "formation_energy_eV_per_atom": -2.36, "structure_is_from": "the Materials Project"}, {"formula": "La3SbO7", "space_group": "Cmcm", "share_of_atoms": 0.5, "formation_energy_eV_per_atom": -3.158, "structure_is_from": "the Materials Project"}], "energy_above_that_mixture_meV_per_atom": -25}, "structure": {"cell": {"a": 7.602, "c": 18.312}, "sites": [["Ca", "3a", 0, 0, 0], ["Ca", "3b", 0, 0, 0.5], ["La", "9d", 0.5, 0, 0.5], ["Sb", "9e", 0.5, 0, 0], ["O", "6c", 0, 0, 0.1214], ["O", "18h", 0.1328, 0.8672, 0.6814], ["O", "18h", 0.1532, 0.8468, 0.4393]], "relaxed_in": "r²SCAN", "before_relaxation": {"source": "a guess, made by putting other elements into another crystal's structure, and relaxing or resizing it with learned potentials", "space_group": "R-3m", "cell": {"a": 7.598, "c": 18.327}, "sites": [["Ca", "3a", 0, 0, 0], ["Ca", "3b", 0, 0, 0.5], ["La", "9d", 0.5, 0, 0.5], ["Sb", "9e", 0.5, 0, 0], ["O", "6c", 0, 0, 0.1215], ["O", "18h", 0.1334, 0.8666, 0.6816], ["O", "18h", 0.1531, 0.8469, 0.4394]]}}, "notes_on_the_results": {"notes": ["Through its 8 O, Ca1 shares edges with 6 La and 6 Sb. Through its 6 O, Ca2 shares edges with 6 La, and corners with 6 Sb. Through its 8 O, La shares edges with 4 Ca, 4 La and 4 Sb. Through its 6 O, Sb shares edges with 2 Ca and 4 La, and corners with 2 Ca and 4 Sb (Sb–O–Sb 139°).", "The relaxed crystal is itself among the listed phases, one built by analogy with a form of La₃Mg₂Sb₃O₁₄.", "No moments survive from a start with parallel spins.", "The band gap is direct, at Γ."]}, "run_times": {"relaxation_and_ground_state": ["The learned potential PET-MAD, first guess at the structure, which DFT may not use (22 atoms): 11 s on 4 vCPUs (AMD EPYC).", "r²SCAN single point, 3 runs (22 atoms): from 9 s (3×3×3 k-mesh) to 19 s (5×5×5 k-mesh) on 4 vCPUs (AMD EPYC), summing to 45 s.", "r²SCAN relaxation (22 atoms, 3×3×3 k-mesh, 4 steps): 14 s on 4 vCPUs (AMD EPYC).", "r²SCAN single point with band energies (22 atoms, 3×3×3 k-mesh, bands at 32 k-points): 10 s on 16 vCPUs (AMD EPYC).", "r²SCAN single point with band energies (22 atoms, 3×3×3 k-mesh, bands at 3 k-points): 7 s on 4 vCPUs (AMD EPYC).", "r²SCAN+SOC single point with band energies (22 atoms, 3×3×3 k-mesh, bands at 6 k-points): 13 s on 16 vCPUs (AMD EPYC).", "Together these used 11 vCPU-minutes."]}}